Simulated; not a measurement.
{"formula": "Mg2ZrRh3", "space_group": "P-3m1", "property": "optical response and colour of a metal", "method": {"name": "r²SCAN", "program": "dft", "known_error": "In our tests on 21 metals, its reflectance near 633 nm missed the measured one by 4 percentage points in the median, but by 19 to 28 in copper, TiN and AuAl₂, and in an earlier test by 38 in VN."}, "notes": ["The spectrum is that of independent particles, without local fields or spin–orbit coupling. The free electrons' damping isn't calculated, but taken as 0.1 eV. The transitions between bands are smeared by 0.1 eV, and their lifetimes, which would smooth peaks and dips, are left out.", "A reflectance is a flat surface's at normal incidence, and the colour is that of its mirror reflection in daylight. They and ε are means over polarisations. The film is free-standing and has that mean ε, and the sunlight is AM1.5G. The sphere is far smaller than the wavelength, and a value for a range is a mean over photon energy. The dip is the lowest clear local minimum from 390 to 750 nm, and its place is only rough.", "The lowest plasmon is taken as the first energy at which ε₁ rises through zero with an ε₂ under 2, or under 5 if that zero is sharp. The strongest peak of energy loss can lie far higher. Over 8 eV ε₁ often grazes zero, so the plasmon can be many eV wide, and another zero could have counted. Its energy hasn't been tested against measurement."], "structure": {"cell": {"a": 4.47, "c": 5.429}, "sites": [["Mg", "2d", "1/3", "2/3", 0.3436], ["Zr", "1a", 0, 0, 0], ["Rh", "1b", 0, 0, 0.5], ["Rh", "2d", "1/3", "2/3", 0.8345]], "relaxed_in": "r²SCAN", "starting_structure": "a guess, made by putting other elements into another crystal's structure, and relaxing or resizing it with learned potentials"}, "values": {"unscreened_plasma_energy_of_free_electrons_eV": 4.57, "least_unscreened_plasma_energy_over_polarisations_eV": 4.3, "polarisation_of_plasmon_and_onset": "none, as they are those of the mean ε", "lowest_plasmon_eV": 13.71, "interband_onset_eV": null, "reflectance_percent": {"450 nm": 47, "550 nm": 53, "633 nm": 54, "650 nm": 55}, "permittivity_at_633_nm": {"ε1": -2.0, "ε2": 18}, "dip_in_reflectance": {"wavelength_nm": 410, "reflectance_percent": 44}, "interband_ε2": {"0.5 eV": 29, "0.75 eV": 63, "1 eV": 42, "1.25 eV": 30, "1.5 eV": 24, "2 eV": 17, "3 eV": 12, "5 eV": 8.9}, "plasmonic_quality_−ε1/ε2_at_633_nm": 0.12, "colour_CIELAB": {"L*": 77, "a*": -1, "b*": 5, "C*": 6}, "sunlight_absorbed_by_an_opaque_piece_percent": 41, "daylight_through_a_10_nm_film_percent": 26, "width_of_hyperbolic_range_eV": 0.0, "absorption_of_a_small_sphere_in_water_um2_per_um3": {"400 to 700 nm": 17, "700 to 1350 nm": 5.2}, "mean_interband_ε2_from_800_to_2500_nm": 41}, "ground_state": {"method": "r²SCAN", "program": "dft", "energy_above_hull_meV_per_atom": 0, "magnetic_order": "none"}, "notes_on_the_results": {"notes": ["The free electrons' plasma energy is 4.57 eV (4.7 across c and 4.3 along c). The mean ε₁ first rises through zero at 0.54 eV, but with an ε₂ of 50 that is too damped to count as a plasmon. The lowest zero that is sharp, or has little loss, is the plasmon at 13.71 eV.", "Up to 8 eV, the mean ε₂ of the transitions between bands has a local peak of 63 at 0.8 eV. It is already over 1 at 0.3 eV, the lowest energy that is looked at, so no onset is given. A clear window, in which it stays under 1 just above the plasmon, is looked for only where the plasmon lies under 5 eV.", "At 633 nm, depending on the polarisation, it reflects 51% across c and 58% along c, a contrast of 7 points.", "The absorption of a small sphere of it in water has no strong, clear peak between 0.5 and 5 eV, but rises to 60 μm² per μm³ by 5 eV. The sphere's plasmon needs ε₁ near −3.5 and a small ε₂.", "From 3.61 eV to 4.07 eV, ε₁ is negative for one polarisation and positive for another, and that is the widest of several such stretches. But to count as hyperbolic it has to be larger in size than ε₂ in both, and no such range is 0.05 eV wide. Within that stretch it comes nearest at 3.80 eV, where ε is 1.1 + 12i across c and −1.5 + 14i along c."]}, "run_times": {"this_property": ["r²SCAN single point with independent-particle optics (6 atoms, 800 k-points, 49 empty bands): 33 min on 4 vCPUs (AMD EPYC)."]}}